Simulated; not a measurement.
{"formula": "CaIrPdSi2", "space_group": "I-4m2", "property": "relaxed structure and formation energy", "method": {"name": "r²SCAN", "program": "dft", "known_error": "On alloys and other crystals with few anions or none in our tests, it missed measured formation enthalpies by 0.05 eV per atom and volumes by 1.5% on average. Its competing phases and elements may have used any of our builds. Put on one zero, their energies agreed within 0.13 meV per atom in nine of ten, but about one magnetic run in fifty ended in another state."}, "notes": ["A learned potential took the relaxation's first steps, and DFT finished it. No distortion of lower symmetry was looked for, except any that an order of spins or orbitals brings, so the crystal may be unstable against one.", "The values with spin–orbit coupling rest on a further run, with no atom moved. All the others leave it out.", "The hull is built from a list of measured and predicted phases of these elements, in the same method. Most of those were relaxed by a learned potential and then loosely by DFT, which in a few left the potential's cell as it was.", "In our tests the cohesive energies of 22 transition metals missed by 0.4 eV per atom on average, and a compound carries its elements' errors in proportion.", "The states at the Fermi level are averaged over about 0.1 eV.", "Our list of phases has no other structure of this formula, so none was compared."], "values": {"formation_energy_eV_per_atom": -0.875, "energy_above_hull_meV_per_atom": 44, "cohesive_energy_eV_per_atom": 5.4, "band_gap_eV": 0.0, "states_at_fermi_level_per_eV_per_atom": 0.54, "unenhanced_sommerfeld_coefficient_mJ_per_K2_per_mol_of_atoms": 1.26, "density_g_per_cm3": 7.74, "volume_Å3_per_atom": 16.94, "magnetic_order": "none", "formation_energy_with_spin_orbit_eV_per_atom": -0.867, "band_gap_with_spin_orbit_eV": 0.0, "states_at_fermi_level_with_spin_orbit_per_eV_per_atom": 0.51, "dimensions_of_bonding": 3, "is_polar": false, "nearest_neighbours_Å": {"Ir–Si": 2.42, "Pd–Si": 2.42, "Ca–Si": 3.15}, "neighbours": {"Ca": "8 Si at 3.15 Å, 4 Ir at 3.24 Å and 4 Pd at 3.24 Å", "Ir": "4 Si at 2.42 Å, 4 Pd at 2.90 Å and 4 Ca at 3.24 Å", "Pd": "4 Si at 2.42 Å, 4 Ir at 2.90 Å and 4 Ca at 3.24 Å", "Si": "2 Ir at 2.42 Å, 2 Pd at 2.42 Å, 1 Si at 2.47 Å and 4 Ca at 3.15 Å"}, "lowest_mixture_of_other_formulas": [{"formula": "CaIr2Si2", "space_group": "I4/mmm", "share_of_atoms": 0.5, "formation_energy_eV_per_atom": -1.022, "structure_is_by_analogy": true}, {"formula": "CaPd2Si2", "space_group": "I4/mmm", "share_of_atoms": 0.5, "formation_energy_eV_per_atom": -0.815, "structure_is_from": "the Materials Project"}], "energy_above_that_mixture_meV_per_atom": 44}, "structure": {"cell": {"a": 4.105, "c": 10.051}, "sites": [["Ca", "2a", 0, 0, 0], ["Ir", "2c", 0, 0.5, 0.25], ["Pd", "2d", 0, 0.5, 0.75], ["Si", "4e", 0, 0, 0.3773]], "relaxed_in": "r²SCAN", "before_relaxation": {"source": "a calculated one from the Open Quantum Materials Database", "space_group": "I-4m2", "cell": {"a": 4.122, "c": 10.089}, "sites": [["Ca", "2a", 0, 0, 0], ["Ir", "2c", 0, 0.5, 0.25], ["Pd", "2d", 0, 0.5, 0.75], ["Si", "4e", 0, 0, 0.3789]]}}, "notes_on_the_results": {"notes": ["The formation energy is relative to fcc Ca, fcc Ir, fcc Pd (ferromagnetic in r²SCAN, unlike the real metal; the moments lower that metal by about 10 meV per Pd atom) and diamond Si.", "No lower state came from starting with parallel or opposed spins."]}, "run_times": {"relaxation_and_ground_state": ["The learned potential PET-MAD, first guess at the structure, which DFT may not use (5 atoms): 14 s on 4 vCPUs (AMD EPYC).", "r²SCAN single point, 11 runs: from 4 s (5 atoms, 512 k-points, light settings) to 32 s (10 atoms, 216 k-points, spin-polarised, light settings) on 4 vCPUs (AMD EPYC), summing to 2.0 min.", "r²SCAN single point (10 atoms, 256 k-points, spin-polarised, light settings): 14 s on 16 vCPUs (AMD EPYC).", "r²SCAN relaxation, 2 runs (5 atoms): 11 s (512 k-points, 4 steps) and 12 s (1,125 k-points, 5 steps) on 4 vCPUs (AMD EPYC).", "r²SCAN single point with band energies (5 atoms, 512 k-points, bands at 284 k-points): 21 s on 4 vCPUs (AMD EPYC).", "r²SCAN single point with density of states (5 atoms, 243 k-points, 1,944-point k-mesh for the density of states): 14 s on 4 vCPUs (AMD EPYC).", "r²SCAN+SOC single point with density of states (5 atoms, 243 k-points, 1,944-point k-mesh for the density of states): 13 s on 16 vCPUs (AMD EPYC).", "Together these used 20 vCPU-minutes."]}}